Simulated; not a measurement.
{"formula": "V3Si2O5(OH)4", "space_group": "P31m", "property": "refractive index and optical absorption", "method": {"name": "r²SCAN+U+rVV10 by independent particles, moved to HSE06's gap, without excitons, local fields, phonons or spin–orbit coupling", "program": "dft", "known_error": "We have no test on magnets, and in our tests on 54 other crystals with direct gaps over 1.2 eV, it missed the refractive index measured below the gap by 3% on average."}, "notes": ["In a magnet one shift for all transitions is crude, and those within an ion's own shell, which colour many such crystals, are missing. Its magnetic order, with its orbitals, has less symmetry than the given structure, and so adds to any difference between polarisations. Domains, or warmth, would average that part out. Local fields would lower the index and the absorption most for light polarised perpendicular to its layers. In our tests on four layered semiconductors, that index less the one within the layers was 0.2 to 0.6 too high, so a large birefringence may be half the real one, and a small one many times too small or of the wrong sign.", "HSE06 can hold up moments and open a false gap in a compound that is really a metal, as many with one d electron or a mixed valence are.", "The onsets share the error of HSE06's gap. In our tests on seven magnetic oxides of Ti or V, HSE06's gap was 0.9 to 2.2 eV wider than the measured one.", "The remaining notes are on the crystal's structure and ground state.", "In our tests on oxides, the gap in r²SCAN with a U missed measured ones by 0.5 eV on average, and was about as often too wide as too narrow.", "r²SCAN+U+rVV10 can choose the wrong magnetic order, or give one to a crystal that really has none."], "caution": "Some of these results are doubtful; see the notes after them.", "structure": {"cell": {"a": 5.339, "c": 7.365}, "sites": [["V", "3c", 0.3324, 0, 0], ["H", "1a", 0, 0, 0.2909], ["H", "3c", 0.657, 0, 0.7213], ["Si", "2b", "1/3", "2/3", 0.3826], ["O", "1a", 0, 0, 0.1603], ["O", "2b", "1/3", "2/3", 0.166], ["O", "3c", 0.5117, 0, 0.4626], ["O", "3c", 0.6664, 0, 0.8519]], "relaxed_in": "r²SCAN+U+rVV10 (U = 1 eV on V)", "starting_structure": "a calculated one from the Open Quantum Materials Database"}, "values": {"refractive_index_at_long_wavelengths": 1.72, "electronic_permittivity": 2.97, "refractive_index_at_589_nm": 1.76, "refractive_index_at_589_nm_by_polarisation": {"across c": 1.76, "along c": 1.74}, "birefringence_at_long_wavelengths": 0.032, "birefringence_at_589_nm": 0.039, "abbe_number": null, "onset_of_direct_absorption_at_1_per_μm_eV": 3.51, "onset_above_band_gap_eV": 1.69, "onset_of_direct_absorption_at_10_per_μm_eV": 5.34, "direct_absorption_at_589_nm_per_μm": 0, "efficiency_of_an_ideal_solar_cell_0.5_μm_thick_by_direct_absorption_percent": 4.6}, "ground_state": {"method": "r²SCAN+U+rVV10", "program": "dft", "energy_above_hull_meV_per_atom": 42, "magnetic_order": "antiferromagnetic", "kind_of_order_is_decided_in_this_method": false}, "notes_on_the_results": {"notes": ["Every transition is moved up by 1.01 eV, which makes the least direct gap 2.05 eV, as in HSE06. The band gap in HSE06 is 1.82 eV, and without phonons nothing is absorbed between the two.", "The transition across r²SCAN+U+rVV10's least direct gap is forbidden or nearly so: its Kane energy 2|p|²/m is under 0.01 eV. No transition at that point up to 3.0 eV higher has a mean Kane energy of 1 eV.", "Direct absorption that is under 1 per μm, but can still matter in a thick piece, begins at the least direct gap of 2.05 eV.", "Some polarisation reaches 1 per μm at 2.74 eV, and at 3.88 eV all of them do, a spread of 1.14 eV. By axis, it is first reached at 3.87 eV across c and 2.78 eV along c.", "Up to 9 eV, the mean ε₂, smoothed by 0.1 eV, has a peak of 2.0 at 5.7 eV.", "The mean index rises by 0.0293 from 656 to 486 nm, for an Abbe number of 25.8, which doesn't count, since the crystal absorbs at or near those wavelengths.", "Sunlight (AM1.5G) offers 19.2 mA/cm² above the band gap of 1.82 eV, of which a film 500 nm thick on a mirror, with no reflection at its front, absorbs 3.4 by direct transitions. With only the radiative loss of a perfect absorber with that gap, a film's efficiency would be 4.6%.", "The order of its spins splits polarisations that the given structure makes alike, so the spread of the onsets is unsure, and the birefringence may owe something to that order.", "The remaining notes are on the crystal's structure and ground state.", "The magnetic order is undecided, since the lowest states are too close to rank with confidence.", "A non-collinear magnetic order, of which none was calculated, is likely to be lower.", "In its magnetic order, a distortion strains the crystal by up to 1.8% and shifts atoms by up to 0.02 Å, which is averaged out in the structure that is given."]}, "run_times": {"this_property": ["HSE06 single point with band energies (36 atoms, 24 k-points, bands at 5 k-points, spin-polarised): 3.6 min on 16 vCPUs (Intel Xeon).", "r²SCAN+U+rVV10 single point with independent-particle optics (36 atoms, 96 k-points, 223 bands, k·p interpolation between the k-points, spin-polarised): 3.0 min on 16 vCPUs (Intel Xeon).", "r²SCAN+U+rVV10 single point with independent-particle optics (36 atoms, 96 k-points, 1 k-point for the optics, 74 empty bands, spin-polarised): 2.2 min on 16 vCPUs (Intel Xeon).", "Together these used 2.4 vCPU-hours."]}}